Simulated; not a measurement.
{"formula": "Sr2AuUS5", "space_group": "Cmc2_1", "property": "orbital make-up of the electronic states", "method": {"name": "r²SCAN, with Löwdin's projections of the states", "program": "our DFT code", "known_error": "In our tests on 61 crystals, our DFT code and VASP agreed within 0.05 eV on a centre and 1 point on a share nine times in ten, but another choice of orbitals often changes a share by 10 to 60% of itself, and typically moves a centre by 0.1 eV, or by 0.3 for an early metal's d and 0.7 for a metal's p."}, "notes": ["Our DFT code projects the states on free atoms' orbitals, made orthogonal by Löwdin's method, and our own script averages over energy, so counts and shares are approximate.", "A shell's centre is the mean energy of the middle 80% of its filled states, over all its element's atoms, and its marks are the means around their 10% and 90% points. Its count includes its share of the bonds, so a formally empty shell has one too.", "Energies are from the Fermi level, and states are counted down to −12 eV, or −17 for U 6d and S 3p. A shell may have gaps between its marks, so its centre is a mean and needn't be a level. Weight in a distant band can pull a mark far out, and the centre too.", "In reality the 5f states of U are much changed by spin–orbit coupling and by correlation, which are left out, so their figures are only a rough guide.", "Densities of states are of both spins, and are converged to about 5%, except beside narrow peaks and in dips. Those at the Fermi level are averaged over about 0.1 eV, so beside a steep edge they take in its tail.", "The rest of the states lies in shells that aren't named, such as most elements' outer s, or in no orbital, as between the atoms. Most metals' empty p shells aren't projected on, so their neighbours' counts and shares take in part of that weight.", "The empty d shell of Sr is projected on for the shares, and not for the counts.", "The d shells of Sr and U are wide enough to take in part of the neighbours' states, so their weight in the filled states and at the Fermi level can be too high.", "These states are calculated without spin–orbit coupling, which would split Au 5d.", "The remaining notes are on the crystal's structure and ground state.", "A partly filled 5f shell has several states in r²SCAN, and a calculation can end in one that is up to 0.1 eV per atom above the lowest, with another gap and another ranking of the magnetic orders.", "The ground state's moments on uranium are the spins alone, without the orbital moments that spin–orbit coupling brings. The real moments on uranium, and their order, may be quite different, or they may vanish.", "r²SCAN puts the filled 5f levels of uranium too high and the empty ones too low, which can close a gap, and then makes its magnetic order unreliable.", "r²SCAN can give a metal moments that are too large, or that the real one lacks, and can choose the wrong order."], "caution": "The crystal's structure or ground state is in some doubt; see the notes after the results.", "structure": {"cell": {"a": 4.031, "b": 17.471, "c": 12.382}, "sites": [["Sr", "4a", 0, 0.1086, 0], ["Sr", "4a", 0, 0.1189, 0.3667], ["Au", "4a", 0, 0.4523, 0.2402], ["U", "4a", 0, 0.2039, 0.6714], ["S", "4a", 0, 0.057, 0.6294], ["S", "4a", 0, 0.2885, 0.0268], ["S", "4a", 0, 0.2969, 0.3164], ["S", "4a", 0, 0.3533, 0.6791], ["S", "4a", 0, 0.4982, 0.92]], "relaxed_in": "r²SCAN", "starting_structure": "a calculated one from the Alexandria database"}, "values": {"filled_shells": {"Au 5d": {"electrons_per_atom": 9.5, "centre_eV": -3.69, "lower_mark_eV": -5.2, "upper_mark_eV": -1.2}, "U 6d": {"electrons_per_atom": 2.6, "centre_eV": null, "lower_mark_eV": null, "upper_mark_eV": -2.1}, "U 5f": {"electrons_per_atom": 2.8, "centre_eV": -1.21, "lower_mark_eV": -2.9, "upper_mark_eV": -0.2}, "S 3p": {"electrons_per_atom": 4.8, "centre_eV": -2.72, "lower_mark_eV": -4.7, "upper_mark_eV": -1.1}}, "states_at_the_fermi_level_per_eV_per_atom": 0.33, "mean_states_per_eV_per_atom_in_ranges_from_the_fermi_level": {"−1.5 to 0 eV": 0.54, "−0.3 to 0 eV": 0.35, "0 to 0.3 eV": 0.22, "0 to 1.5 eV": 0.53}, "shares_at_the_fermi_level_percent": {"U 5f": 53, "S 3p": 26, "Au 5d": 13, "U 6d": 4, "Sr 4d": 2, "the rest": 3}, "states_at_the_fermi_level_per_eV_per_atom_of_its_element": {"Sr 4d": 0.034, "Au 5d": 0.38, "U 6d": 0.11, "U 5f": 1.57, "S 3p": 0.15}}, "ground_state": {"method": "r²SCAN", "program": "our DFT code", "energy_above_hull_meV_per_atom": 54, "magnetic_order": "ferromagnetic", "kind_of_order_is_decided_in_this_method": false}, "notes_on_the_results": {"notes": ["Part of U 6d lies far down, among the s bands, which pull its lower mark down to −12.8 eV, and can pull its centre too, which comes out at −5.06 eV, so neither is given as a value.", "Within 1.5 eV of the Fermi level the density of states, per eV and atom and averaged over about 0.1 eV, is highest (1.59) at +1.40 eV. Within 1.5 eV of the Fermi level it is lowest (0.058) at +0.50 eV.", "The remaining notes are on the crystal's structure and ground state.", "The magnetic order is undecided, since the lowest states are too close to rank with confidence."]}, "run_times": {"this_property": ["Our DFT code, r²SCAN single point with density of states, 2 runs (18 atoms, 243 k-points, 1,734-point k-mesh for the density of states, spin-polarised): 21 to 32 min each on 16 vCPUs (Intel Xeon).", "Of these, the runs added for the analysis of the shells (methods run: r²SCAN) used 8.5 vCPU-hours.", "Of these, the runs added for the analysis of the Fermi level (methods run: r²SCAN) used 5.6 vCPU-hours.", "A calculation may also rest on runs that weren't added for it."]}}